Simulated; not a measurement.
{"formula": "Nb2WSe4S2", "space_group": "R3m", "property": "relaxed structure and formation energy", "method": {"name": "r²SCAN+rVV10", "program": "dft", "known_error": "On layered crystals in our tests, it missed measured formation enthalpies by 0.08 eV per atom and volumes by 1.9% on average. Its competing phases and elements may have used any of our builds. Put on one zero, their energies agreed within 0.13 meV per atom in nine of ten, but about one magnetic run in fifty ended in another state."}, "notes": ["A learned potential took the relaxation's first steps, and DFT finished it. No distortion of lower symmetry was looked for, except any that an order of spins or orbitals brings, so the crystal may be unstable against one.", "The values with spin–orbit coupling rest on a further run, with no atom moved and the spins started along c. All the others leave it out.", "The hull is built from a list of measured and predicted phases of these elements, in the same method. Most of those were relaxed by a learned potential and then loosely by DFT, which in a few left the potential's cell as it was.", "In our tests the cohesive energies of 22 transition metals missed by 0.4 eV per atom on average, and a compound carries its elements' errors in proportion.", "A label such as Nb1 counts that element's sites, in the structure's order.", "The formation energy is relative to bcc Nb, bcc W, trigonal Se and orthorhombic S₈.", "Our list of phases has no other structure of this formula, so none was compared."], "caution": "Some of these results are doubtful; see the notes after them.", "values": {"formation_energy_eV_per_atom": -0.92, "energy_above_hull_meV_per_atom": 57, "cohesive_energy_eV_per_atom": 5.24, "band_gap_eV": 0.0, "states_at_fermi_level_per_eV_per_atom": 0.08, "unenhanced_sommerfeld_coefficient_mJ_per_K2_per_mol_of_atoms": 0.19, "density_g_per_cm3": 6.64, "volume_Å3_per_atom": 20.85, "magnetic_order": "antiferromagnetic", "kind_of_order_is_decided_in_this_method": true, "net_moment_μB_per_formula_unit": 0.0, "formation_energy_with_spin_orbit_eV_per_atom": -0.912, "band_gap_with_spin_orbit_eV": 0.0, "states_at_fermi_level_with_spin_orbit_per_eV_per_atom": 0.08, "dimensions_of_bonding": 2, "is_polar": true, "nearest_neighbours_Å": {"W–S": 2.45, "Nb–Se": 2.58}, "neighbours": {"Nb1 and Nb2": "6 Se at 2.58 Å and 6 Nb at 3.36 Å [NbSe₆ trigonal prism]", "W": "6 S at 2.45 Å and 6 W at 3.36 Å [WS₆ trigonal prism]", "Se1, Se2, Se3 and Se4": "3 Nb at 2.58 Å", "S1 and S2": "3 W at 2.45 Å"}, "lowest_mixture_of_other_formulas": [{"formula": "NbSe2", "space_group": "P6_3/mmc", "share_of_atoms": 0.667, "formation_energy_eV_per_atom": -1.009, "structure_is_from": "the Materials Project"}, {"formula": "WS2", "space_group": "P6_3/mmc", "share_of_atoms": 0.333, "formation_energy_eV_per_atom": -0.916, "structure_is_from": "the Materials Project"}], "energy_above_that_mixture_meV_per_atom": 57}, "structure": {"cell": {"a": 3.358, "c": 57.637}, "sites": [["Nb", "3a", 0, 0, 0], ["Nb", "3a", 0, 0, 0.219], ["W", "3a", 0, 0, 0.4434], ["Se", "3a", 0, 0, 0.3038], ["Se", "3a", 0, 0, 0.3629], ["Se", "3a", 0, 0, 0.8561], ["Se", "3a", 0, 0, 0.9153], ["S", "3a", 0, 0, 0.084], ["S", "3a", 0, 0, 0.1362]], "relaxed_in": "r²SCAN+rVV10", "before_relaxation": {"source": "a calculated one from the Alexandria database", "space_group": "P3m1", "cell": {"a": 3.373, "c": 21.426}, "sites": [["Nb", "1a", 0, 0, 0], ["Nb", "1b", "1/3", "2/3", 0.3299], ["W", "1a", 0, 0, 0.6526], ["Se", "1a", 0, 0, 0.2495], ["Se", "1a", 0, 0, 0.4104], ["Se", "1b", "1/3", "2/3", 0.0804], ["Se", "1b", "1/3", "2/3", 0.9194], ["S", "1b", "1/3", "2/3", 0.5819], ["S", "1b", "1/3", "2/3", 0.7232]]}}, "notes_on_the_results": {"notes": ["The states at the Fermi level are averaged over about 0.1 eV. Its bands overlap so little that this average may be what gives it most of them, so they and the Sommerfeld coefficient are only rough.", "The crystal's relaxation began in space group P3m1 with 9 atoms in the primitive cell, and didn't keep that symmetry.", "Through its 6 Se, each Nb shares edges with 6 Nb. Through its 6 S, W shares edges with 6 W.", "The strongest bonds, judged by their lengths, form layers, and the shortest contact between those is Se–S at 3.63 Å.", "DFT often gives a metal weak moments that the real one lacks, so this one's may not be real.", "It has no gap, as the valence and conduction bands overlap, by at least 0.03 eV.", "With spin–orbit coupling it has no gap, as the valence and conduction bands overlap by at least 0.02 eV. Without it there is none, as they overlap by at least 0.03 eV. The two overlaps come from different k-points, so a change in them needn't all be the coupling's.", "Its bands, in r²SCAN+rVV10, touch or overlap only slightly, and that functional can close a real gap."]}, "run_times": {"relaxation_and_ground_state": ["The learned potential PET-MAD, first guess at the structure, which DFT may not use (9 atoms): 9 s on 4 vCPUs (Intel Xeon).", "r²SCAN+rVV10 single point, 2 runs (9 atoms): 17 s (288 k-points, light settings) and 21 s (98 k-points, spin-polarised) on 4 vCPUs (AMD EPYC).", "r²SCAN+rVV10 single point, 29 runs (spin-polarised, light settings): from 9 s (9 atoms, 288 k-points) to 2.2 min (36 atoms, 144 k-points) on 16 vCPUs (AMD EPYC), summing to 22 min.", "r²SCAN+rVV10 relaxation, 20 runs (spin-polarised): from 15 s (18 atoms, 121 k-points, 2 steps) to 5.0 min (36 atoms, 75 k-points, 9 steps) on 16 vCPUs (AMD EPYC), summing to 34 min.", "r²SCAN+rVV10 single point with band energies, 2 runs (36 atoms, 160 k-points, spin-polarised): 2.1 min (bands at 16 k-points) and 5.5 min (bands at 130 k-points) on 16 vCPUs (AMD EPYC).", "r²SCAN+rVV10 single point with density of states (36 atoms, 45 k-points, 360-point k-mesh for the density of states, spin-polarised): 2.7 min on 16 vCPUs (AMD EPYC).", "r²SCAN+rVV10+SOC single point with density of states (36 atoms, 45 k-points, 360-point k-mesh for the density of states): 11 min on 16 vCPUs (AMD EPYC).", "r²SCAN+rVV10+SOC single point with band energies (36 atoms, 45 k-points, bands at 13 k-points): 4.9 min on 16 vCPUs (AMD EPYC).", "Together these used 22 vCPU-hours."]}}